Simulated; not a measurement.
{"formula": "YAgGe2", "space_group": "P4/mmm", "property": "plasma frequency and Fermi velocity", "method": {"name": "r²SCAN", "program": "The DFT code and BoltzTraP2 26.3.1", "known_error": "In our tests on 28 metals, its plasma frequencies missed the measured ones by 13% in the median and were mostly too high, most of all in the magnets Fe and FeSn, at 1.7 and 2.6 times the measured."}, "notes": ["BoltzTraP2 interpolated the bands from 1518 irreducible k-points. The sums over the Fermi surface are at 300 K, without spin–orbit coupling. The plasma frequency is Drude's, unscreened. All electrons are taken to have one mean free path λ, which isn't calculated. Correlations that make electrons heavier are left out."], "values": {"plasma_frequency_eV": 6.12, "rms_fermi_velocity_1e5_m_per_s": 8.45, "resistivity_times_mean_free_path_1e-16_ohm_m2": 11.8, "lowest_plasma_frequency_eV": 6.02, "highest_plasma_frequency_eV": 6.31, "resistivity_times_mean_free_path_along_best_axis_1e-16_ohm_m2": 10.5, "resistivity_times_mean_free_path_along_worst_axis_1e-16_ohm_m2": 12.5}, "structure": {"cell": {"a": 4.397, "c": 4.099}, "sites": [["Y", "1a", 0, 0, 0], ["Ag", "1c", 0.5, 0.5, 0], ["Ge", "2e", 0, 0.5, 0.5]], "relaxed_in": "r²SCAN", "starting_structure": "a calculated one from the Alexandria database"}, "ground_state": {"method": "r²SCAN", "program": "dft", "energy_above_hull_meV_per_atom": 166, "magnetic_order": "none"}, "notes_on_the_results": {"notes": ["The plasma frequency is 6.02 eV in the ab plane and 6.31 along c, with a root mean square of 6.12. On their own k-mesh, these sums have 0.40 states per eV and atom at the Fermi level.", "The resistivity times λ is 12.5 × 10⁻¹⁶ Ω m² in the ab plane and 10.5 along c, with a harmonic mean of 11.8."]}, "run_times": {"this_property": ["r²SCAN single point with band energies, 6 runs (4 atoms, 588 k-points): from 7 s (bands at 100 k-points) to 17 s (bands at 320 k-points) on 4 vCPUs (Intel Xeon), summing to 78 s.", "r²SCAN single point with band energies (4 atoms, 588 k-points, bands at 1,518 k-points): 11 s on 16 vCPUs (Intel Xeon).", "BoltzTraP2, band interpolation and Boltzmann transport, 4 runs (4 atoms, 4 bands): from 7 s (100 irreducible k-points) to 22 s (1,518 irreducible k-points) on 4 vCPUs (AMD EPYC), summing to 49 s.", "Together these used 11 vCPU-minutes."]}}